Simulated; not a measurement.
{"formula": "Sn2Sb2Se5", "space_group": "P-3m1", "property": "spin–orbit splittings at the band edges", "method": {"name": "r²SCAN with spin–orbit coupling", "program": "dft", "known_error": "In our tests on 11 semiconductors with no atom heavier than tellurium, r²SCAN's split-off energies were typically 5% under the measured ones (in Carrier and Wei, arXiv:cond-mat/0403409), while its gaps are usually too narrow, and its spin splittings have had only one test against measurement (Sakano et al., arXiv:1205.3005)."}, "notes": ["The bands, and so the gap, were made self-consistent with spin–orbit coupling, with no atom moved.", "The crystal has an inversion, which with time reversal keeps every level twofold, so no band's spins are split.", "Coordinates of k are in the reciprocal axes of the conventional cell.", "The remaining notes are on the crystal's structure and ground state.", "The ground state's two gaps alone don't show whether spin–orbit coupling has inverted the bands."], "caution": "Some of these results are doubtful; see the notes after them.", "values": {"r²SCAN_gap_without_the_coupling_eV": 0.27, "r²SCAN_gap_with_the_coupling_eV": 0.18, "valence_top_at": "near k = (0, 0.39, 0.4)", "conduction_bottom_at": "Γ", "valence_spin_splitting_meV": 0, "valence_spin_splitting_coefficient_α_eV_Å": 0, "conduction_spin_splitting_meV": 0, "conduction_spin_splitting_coefficient_α_eV_Å": 0}, "structure": {"cell": {"a": 4.113, "c": 16.597}, "sites": [["Sn", "2d", "1/3", "2/3", 0.1087], ["Sb", "2c", 0, 0, 0.3274], ["Se", "1a", 0, 0, 0], ["Se", "2d", "1/3", "2/3", 0.4166], ["Se", "2d", "1/3", "2/3", 0.7857]], "relaxed_in": "r²SCAN+rVV10", "starting_structure": "a calculated one, made by putting other elements into a structure from the Materials Project or the Crystallography Open Database and relaxing it with the learned potential PET-OMat"}, "ground_state": {"method": "r²SCAN+rVV10", "program": "dft", "energy_above_hull_meV_per_atom": 30, "magnetic_order": "none"}, "notes_on_the_results": {"notes": ["In so narrow a gap the coupling may have inverted the bands, which this calculation doesn't check.", "Without the coupling, neither edge is a threefold level that lies clear of the other bands, so no split-off energy is given.", "The remaining notes are on the crystal's structure and ground state.", "In r²SCAN+rVV10, a gap as narrow as this crystal's is often half the real one, or less."]}, "run_times": {"this_property": ["r²SCAN single point, 2 runs (9 atoms): 4 s (72 k-points) and 31 s (225 k-points) on 4 vCPUs (AMD EPYC).", "r²SCAN single point with band energies, 3 runs (9 atoms, 144 k-points): from 4 s (bands at 4 k-points) to 50 s (bands at 45 k-points) on 4 vCPUs, summing to 69 s.", "r²SCAN+SOC single point with band energies (9 atoms, 98 k-points, with a search for the band edges over many further k-points): 10 s on 16 vCPUs (AMD EPYC).", "Together these used 9.6 vCPU-minutes."]}}